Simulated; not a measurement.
{"formula": "Ca2BiF", "space_group": "P2_1/c", "property": "point defect", "of": {"defect": "interstitial Ca"}, "method": {"name": "DD-RSH-CAM supercell at one k-point, with the atoms held where r²SCAN+rVV10 left them after a search in PBEsol, and corrected for its size", "program": "VASP 6.6.1, with our DFT code for the band gap and the permittivities, our DFT code for the step to the valence-band top, and pydefect 0.10.1 for the correction", "known_error": "This sort of defect wasn't checked systematically, but donors' levels deeper than 0.1 eV were 0.4 eV from measured ones on average, and anion vacancies' 0.2 eV. Any check of this hybrid's levels against measurement, here or in the notes, used r²SCAN's step from the supercell's highest filled level to the valence-band top. None was repeated with the hybrid's own step, which is used here. That step is calculated in our DFT code, and is taken to be the same in VASP."}, "notes": ["Charges from +2 to −2 were calculated, in a supercell of 48 atoms whose images lie 9.7 Å apart. There, at one mean-value k-point, away from Γ, VASP relaxed twelve defect structures with PBEsol, and then, with r²SCAN+rVV10, the best at each charge that the defect held. A relaxation stops, often at its first step in the second functional, once it is predicted to gain under 4 meV more in the first or 8 meV in the second, and that gain is counted. One that runs out of steps may have up to 50 meV left. The size correction (after Kumagai and Oba) uses a static permittivity of 13 to 29 by axis.", "Only its likeliest places were calculated, so a lower one may have been missed. Only the nearest neighbours are listed, so longer bonds may be left out.", "In our tests on seven alkali halides, DD-RSH-CAM's gap was within 0.45 eV of the measured one in five, and 0.8 and 1.3 eV too wide in the two fluorides. So this gap may be too wide, and levels may lie nearer one edge or both than is given.", "The remaining notes are on the crystal's structure and ground state.", "Without spin–orbit coupling, the gap in r²SCAN+rVV10 of a compound of Pb, Bi or Po can be far wider than the real one, as it is in PbTe and Bi₂Te₃.", "With spin–orbit coupling a gap in r²SCAN+rVV10 is usually too narrow, so it needn't be nearer the real one than the gap without."], "caution": "Some of these results are doubtful; see the notes after them.", "values": {"host_band_gap_eV": 1.75, "stable_charges": [2, 1, 0], "further_charges_may_be_stable": true, "transition_levels": [{"charges": "+2/+1", "above_valence_band_eV": null, "below_conduction_band_eV": null}, {"charges": "+1/0", "above_valence_band_eV": null, "below_conduction_band_eV": null}]}, "structure": {"cell": {"a": 9.001, "b": 6.67, "c": 7.064, "beta": 101.91}, "sites": [["Ca", "4e", 0.0428, 0.2398, 0.3807], ["Ca", "4e", 0.3574, 0.5064, 0.2185], ["Bi", "4e", 0.2821, 0.5113, 0.688], ["F", "4e", 0.0993, 0.0449, 0.6561]], "relaxed_in": "r²SCAN+rVV10", "starting_structure": "a calculated one from the Alexandria database"}, "ground_state": {"method": "r²SCAN+rVV10", "program": "our DFT code", "energy_above_hull_meV_per_atom": 18, "magnetic_order": "none"}, "notes_on_the_results": {"notes": ["VASP then ran DD-RSH-CAM on three of the defect's structures and on the perfect cell, with the atoms held. Those are the states that were stable in r²SCAN or might become so, and the hybrid hasn't tested any other charge. The valence-band top is the perfect cell's highest level, moved by DD-RSH-CAM's own step from its k-point to the true top, and the gap of 1.7 eV is DD-RSH-CAM's by our DFT code. These values leave out spin–orbit coupling, which narrows the ground state's gap by 0.42 eV. The step from the perfect cell's highest filled level to the valence-band top is 0.44 eV, by two DD-RSH-CAM runs in our DFT code on r²SCAN+rVV10's structures: the perfect supercell at its one k-point, and the crystal's own cell on a k-mesh. Having only one k-point shifts that level, usually downwards through the exact exchange, and counting the step from it cancels that error. DD-RSH-CAM's share of exact exchange falls from 100% at short range to 13% at long range, which is the inverse of the crystal's electronic permittivity, and is half way between at 0.4 Å.", "A carrier that is widely spread in r²SCAN isn't shown to be localised in the hybrid. In so small a cell its exchange with itself and the size correction then make its level too deep, so that isn't settled.", "As the Fermi level rises through the gap, the defect's charge goes from +2 to +1, then 0. (+2/+1) isn't settled, and came out 1.60 eV above the valence-band top and 0.15 eV below the conduction-band bottom. (+1/0) isn't settled: at a charge of 0, a further electron may well be held like the one before it, but this method can't show by how much. It isn't known whether the defect can turn negative.", "Counting from the valence-band top, the study from r²SCAN+rVV10's energies, in HSE06's gap of 1.6 eV, has (+2/+1) not settled; (+1/0) not settled. Not all of that study's levels are settled. That study's figures are by VASP.", "At a charge of +2, it has 4 Bi at 3.10 to 3.18 Å and 4 Ca at 3.25 to 3.35 Å. At a charge of +1, with one unpaired electron and 55% of the atoms' spin on five Ca, it has 4 Bi at 3.10 to 3.18 Å and 4 Ca at 3.23 to 3.35 Å.", "At a charge of +1 the structure wasn't relaxed in the hybrid, and may spread the electron too far in so polar a crystal, so its level may be deeper.", "These further numbers aren't settled. By DD-RSH-CAM's own states, at +2, +1 and 0, (+1/0) lies 0.28 eV inside the conduction band. The energy of an electron in a wide orbital depends on the cell. At its one k-point, the perfect crystal's lowest empty level lies 0.59 eV above the conduction-band bottom, and the electron gains up to 0.22 eV by exchange with itself."]}, "run_times": {"this_property": ["Our DFT code, r²SCAN DFPT permittivity and Born charges with their ground state (16 atoms, 60 k-points, further k-points of its own for the field's response): 2.4 min on 16 vCPUs (AMD EPYC).", "Our DFT code, RPA@r²SCAN dielectric matrix at one q-point with its ground state (16 atoms, 2 k-points, 1,731 empty bands, 150 eV screening cutoff): 55 s on 16 vCPUs (AMD EPYC).", "Our DFT code, DD-RSH-CAM single point (16 atoms, 40 k-points): 1.9 min on 32 vCPUs (AMD EPYC).", "Our DFT code, DD-RSH-CAM's screened stand-in single point with band energies (16 atoms, 40 k-points, bands at 2 k-points): 3.5 min on 32 vCPUs (Intel Xeon).", "Our DFT code, r²SCAN single point (16 atoms, 24 k-points): 14 s on 4 vCPUs (AMD EPYC).", "Our DFT code, r²SCAN single point (16 atoms, 90 k-points): 11 s on 16 vCPUs (AMD EPYC).", "Our DFT code, r²SCAN single point with band energies (16 atoms, 24 k-points, bands at 74 k-points): 17 s on 16 vCPUs (AMD EPYC).", "Our DFT code, r²SCAN single point with band energies, 3 runs (16 atoms): from 17 s (24 k-points, bands at 10 k-points) to 24 s (24 k-points, bands at 22 k-points) on 4 vCPUs (AMD EPYC), summing to 62 s.", "Our DFT code, HSE06 single point with band energies (16 atoms, 40 k-points, bands at 2 k-points): 2.1 min on 32 vCPUs (AMD EPYC).", "Our DFT code, r²SCAN DFPT Γ-point phonons, permittivity and Born charges with their ground state (16 atoms, 36 k-points, 100-point k-mesh for the density and further k-points of its own for the field's response): 2.0 min on 16 vCPUs (AMD EPYC).", "pydefect, finite-size charge corrections, 19 runs: 2 to 3 s each on 4 vCPUs (AMD EPYC), summing to 45 s.", "Our DFT code, DD-RSH-CAM single point of the perfect supercell for the step to the valence-band top (48 atoms, 1 k-point): 40 s on 16 vCPUs (Intel Xeon).", "Our DFT code, DD-RSH-CAM single point with band edges for the step to the valence-band top (16 atoms, 48 k-points): 1.8 min on 16 vCPUs (Intel Xeon).", "Its runs, timed or not, include those on the perfect crystal, and the semilocal search for the defect's structures."]}}